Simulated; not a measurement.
{"subject": "α-Ga₂O₃ with Hf on 3.12% of the Ga sites (1.3×10²¹ cm⁻³)", "series": ["Dopants on 3.12% of the Ga sites of α-Ga₂O₃ (1.3×10²¹ cm⁻³)", "Hf on Ga in α-Ga₂O₃"], "host": {"name": "α-Ga₂O₃", "space_group": "R-3c", "conventional_vectors_ang": {"a": [4.986, 0.0, 0.0], "b": [-2.493, 4.318, 0.0], "c": [0.0, 0.0, 13.444]}, "about": "Its lattice was relaxed beforehand in our DFT code, with r²SCAN.", "conduction_edge_at": "Γ", "valence_edge_at": "0.45 of the way from Γ to X"}, "cell": {"about": "One neutral dopant in a periodic cell with the undoped lattice, so the dopants form an ordered array, all of them substitutional, with no pairs, clusters or compensating defects. It doesn't show whether so much can be dissolved, or how much of it would be active in a real sample. In particular, one neutral dopant can't form a negative DX centre by taking another's electron.", "formula": "Ga31O48Hf", "nearest_dopants_apart_ang": 10.0, "vectors_ang": [[4.986, 8.635, 0.0], [4.986, -8.635, 0.0], [-4.986, -2.878, -8.962]]}, "structure": {"method": "r²SCAN in VASP 6.6.1 (our patched build), on a k-mesh of 3×3×3, through Γ, with our own optimiser. PBEsol first relaxed 6 starts with no symmetry in a cell of 80 atoms: the dopant on its site, with its neighbours moved out or in, with a bond broken in either of two ways, and shaken. r²SCAN then relaxed the lowest few there, each with the symmetry that it nearly had, and the best once more with no symmetry and a bond stretched. A form with less symmetry is taken only if it's lower by about 0.03 eV. In r²SCAN, a dopant whose valence differs from the replaced atom's began with a moment, and unless one is given lost it, or was lower without it. A hybrid's own relaxation, which wasn't run, might trap a carrier that this leaves free.", "site": "Ga site, beside 6 O", "point_group": "3", "keeps_the_site's_symmetry": true, "dopant's_move_ang": 0.02, "bonds_ang": ["O 1.990", "O 1.990", "O 1.990", "O 2.123", "O 2.123", "O 2.123"], "the_replaced_atom's_bonds_ang": ["O 1.927", "O 1.927", "O 1.927", "O 2.071", "O 2.071", "O 2.071"], "atoms_near_the_dopant_ang": ["Hf 0.000 0.000 0.000", "O -1.801 0.109 -0.839", "O 0.995 1.506 -0.839", "O 0.806 -1.614 -0.839", "O -0.743 -1.351 1.459", "O -0.799 1.319 1.459", "O 1.541 0.032 1.459", "Ga 0.000 0.000 2.942", "Ga 2.564 1.478 0.631", "Ga -2.562 1.481 0.631", "Ga -0.002 -2.960 0.631", "O -1.498 -2.873 -0.801", "O -1.739 2.734 -0.801", "O 3.237 0.140 -0.801", "Ga -2.522 -1.479 -1.670", "Ga -0.020 2.924 -1.670", "Ga 2.542 -1.445 -1.670", "O 1.736 -0.120 -3.037", "O -0.764 1.564 -3.037", "O -0.972 -1.444 -3.037", "Ga 2.507 1.460 -2.242", "Ga -2.518 1.441 -2.242", "Ga 0.011 -2.901 -2.242", "Ga -0.006 2.892 2.269", "Ga -2.502 -1.451 2.269", "Ga 2.507 -1.441 2.269", "O -3.464 -0.007 1.430", "O 1.726 3.003 1.430", "O 1.738 -2.996 1.430", "Ga 0.000 0.000 -3.869", "O 0.986 -1.444 3.674", "O 0.758 1.576 3.674", "O -1.744 -0.132 3.674"]}, "lattice_strain": {"method": "r²SCAN in VASP 6.6.1 (our patched build): the doped cell's stress, less the undoped cell's and corrected for the plane waves' cutoff and the forces left on its atoms, over the host's stiffness. This is the strain that would free the cell, to first order, averaged over the dopant's orientations. It includes the free carriers' own effect. The bands below are at the undoped lattice, and the gap's further change is the undoped host's under this strain, in r²SCAN.", "known_error": "Against measured lattices, for 17 dopants in Si, Ge, diamond, GaAs, GaSb and two oxides, the median error in the strain over the dopants' density was 0.25 Å³, or 9%, with every sign right, which passed our check. In those oxides, Nb's in SrTiO₃ was 1% too large, and Sn's in In₂O₃ 37% too small. It has no layered host.", "mean_linear_strain_percent": 0.574, "by_axis_percent": {"across c": 0.579, "along c": 0.565}, "linear_strain_over_the_dopants'_density_ang3": 4.43, "gap's_further_change_eV": -0.193}, "bands": {"method": "Each method is a self-consistent run in VASP 6.6.1 (our patched build) on the structure above, with a Gaussian smearing of 0.08 eV and no spin–orbit coupling. Our own script unfolds its orbitals by projecting them on the host's Bloch states. A doped cell's band edge is where most of the weight of the host's edge state has gone, so the dopant's own states may lie in the gap beyond it. Where the dopant splits degenerate states, an edge or valley is the mean of those that fold onto one k-point of the cell. Changes are from the same cell with no dopant, and an edge's own shift is against the mean potential at the cores of the host's atoms beyond the dopant's neighbours. A share on an atom is that of the weight within all the atoms' spheres. Carriers count as free where over half of their orbital (or 35%, if that gives a whole number of them) lies on the host's few states nearest the edge, or nearly all on its nearest dozen, and the edge itself holds some. Two filled orbitals that share one such state evenly count as one. The plane waves reach 430 eV, with the PAW files Ga_d_GW, Hf_pv and O_GW. The undoped host's Fermi surface for that many carriers comes from fine k-meshes of its primitive cell, in the same method, at 0 K, and gives the rigid bands' values. The unfolded band's shift and slope at one pair of k-points then give the values with the dopant, and those with the same carriers in a uniform background in its place. Those points lie away from the array's Bragg planes, on HSE06's surface for the nearest of 0.5, 1, 2 or 3 carriers in the cell. An ordered array also slows an orbital just by mixing in the host's states that it folds nearby, as a random alloy wouldn't. So the slope is divided by that which the same mixture of up to 14 of the nearest would have in the rigid bands. The Fermi level and the edges keep the array's repulsion between those states, except among nearly level ones, whose mean is taken. The optical mass is ne²/ε₀ωp², with ωp unscreened, so a measured plasma edge lies lower by about √ε∞. It has no enhancement by phonons. None of these functionals has the carriers' dynamical screening, which narrows a real doped crystal's gap, and only the hybrid has part of their exchange. The array folds host states near the conduction edge onto each other, and the dopant's self-consistent potential mixes them. The scattering potential is the root-mean-square matrix element between those that first become nearly level, about 1.31 eV from the edge and 0.70 Å⁻¹ apart, times the cell's volume. Where a second band is nearly level at the same wavevector, the mean includes the element with it too, which may be zero by symmetry. In the Born approximation the rate of scattering between them goes as its square. It isn't a mobility, and says nothing of scattering between other states. It's left out where the dopant mixes them strongly with further levels. Levels are from the doped cell's valence edge, and their ranges are over the k-points that were run. The dopant's own are the states with over a quarter of their weight on it, within the energies that were looked at.", "known_error": "The masses missed our check against measured plasma energies: for 10 pairs of host and dopant, HSE06's median error was 32%, and the meta-GGAs' 19 to 34%. In HSE06, Mo in In₂O₃ got no mass, and counts as a miss. P in Ge was within 1%, Sn in In₂O₃ about 10% too light, C in GaAs 45% too heavy, and Nb in SrTiO₃ 65% too light. Two labs' masses for Al in ZnO themselves differ by a factor of 1.8. The rise of the absorption edge, or of the Fermi level over the valence edge, missed our check: for 10 donors in oxides and GaN, HSE06's was always above the measured one, by a median of 0.24 eV, or 82%, and the meta-GGAs' by 0.23 to 0.29 eV. It had the right order in 39 of the 41 pairs of one lab's samples that differ by over 0.05 eV. The gap's narrowing by carriers missed our check: for Si in β-Ga₂O₃ and Zn in GaAs, HSE06 gave only about 12% of that inferred from measurements, and the meta-GGAs about 5%. In our tests on F in ZnO and Al in Si, a cutoff of 620 eV with finer grids moved the meta-GGAs' change of gap, Fermi level and mass by at most 1%. For Al in 54 atoms of Si, a finer k-mesh moved HSE06's by 3%, 1% and under 1%. The array's shape matters. For 147 dopants in two shapes of cell, scaled to one concentration, r²SCAN's change of gap differed by a median of 0.012 eV (28% of it), and for one in ten by over 0.04 eV, or more than its own size. Between two shapes of cell, for 120 donors and acceptors in r²SCAN, the dopant's effect on the Fermi level differed by a median of 0.006 eV (2% of its depth), and for one in ten by over 0.04 eV (9%). Its effect on the mass differed by under 4% of the mass for nine in ten.", "HSE06, a screened hybrid": {"k_mesh": "2×2×2, shifted off Γ", "spin": "It was run without spin.", "outcome": "Each dopant gives 1 free electron to the host's conduction band, or 1.3×10²¹ cm⁻³.", "undoped_gap_eV": 4.616, "gap_change_eV": -0.011, "conduction_edge": {"shift_eV": -0.076, "weight_kept_percent": 98, "on_the_dopant_percent": 0.6}, "valence_edge": {"shift_eV": -0.065, "weight_kept_percent": 96, "on_the_dopant_percent": 0.1}, "free_electrons": {"with_the_dopant": {"fermi_level_above_the_conduction_edge_eV": 1.297, "fermi_level_above_the_valence_edge_eV": 5.902, "optical_mass_in_electron_masses": 0.421, "unscreened_plasma_energy_eV": 2.06}, "undoped_in_a_uniform_background": {"gap_change_eV": -0.138, "fermi_level_above_the_conduction_edge_eV": 1.335, "optical_mass_in_electron_masses": 0.411, "unscreened_plasma_energy_eV": 2.09}, "undoped_with_rigid_bands": {"fermi_level_above_the_conduction_edge_eV": 1.294, "optical_mass_in_electron_masses": 0.422, "optical_mass_by_axis": {"across c": 0.414, "along c": 0.439}, "unscreened_plasma_energy_eV": 2.06, "states_at_the_fermi_level_per_eV_cm3": 1.9e+21}}, "band_at_the_fermi_surface": {"slope_over_the_undoped_band's": 1.0, "with_only_the_seven_nearest_put_down_to_the_array": 1.0, "with_the_array's_own_slowing": 0.99, "weight_kept_percent": 97, "on_the_dopant_percent": 0.9, "mostly_in_its_shell": "d", "on_the_replaced_atom_when_undoped_percent": 1.6}, "scattering_potential_for_electrons_eV_ang3": 34.0, "dopant's_own_levels": [{"shell": "d", "lies": "in the conduction band", "mean_eV": 7.37, "range_eV": [7.29, 7.46], "filled_percent": 0, "on_the_dopant_percent": 61}], "energies_looked_at_eV": [-1.2, 8.1]}, "r²SCAN, a meta-GGA": {"k_mesh": "3×3×3, through Γ", "spin": "It was run without spin.", "outcome": "Each dopant gives 1 free electron to the host's conduction band, or 1.3×10²¹ cm⁻³.", "undoped_gap_eV": 3.513, "gap_change_eV": 0.109, "conduction_edge": {"shift_eV": 0.047, "weight_kept_percent": 98, "on_the_dopant_percent": 0.6}, "valence_edge": {"shift_eV": -0.062, "weight_kept_percent": 96, "on_the_dopant_percent": 0.1}, "free_electrons": {"with_the_dopant": {"fermi_level_above_the_conduction_edge_eV": 1.244, "fermi_level_above_the_valence_edge_eV": 4.866, "optical_mass_in_electron_masses": 0.448, "unscreened_plasma_energy_eV": 2.0}, "undoped_in_a_uniform_background": {"gap_change_eV": -0.018, "fermi_level_above_the_conduction_edge_eV": 1.284, "optical_mass_in_electron_masses": 0.437, "unscreened_plasma_energy_eV": 2.02}, "undoped_with_rigid_bands": {"fermi_level_above_the_conduction_edge_eV": 1.28, "optical_mass_in_electron_masses": 0.438, "optical_mass_by_axis": {"across c": 0.43, "along c": 0.454}, "unscreened_plasma_energy_eV": 2.02, "states_at_the_fermi_level_per_eV_cm3": 2e+21}, "rigid_bands'_change_with_spin_orbit_coupling": {"fermi_level's_depth_eV": 0.0, "optical_mass_percent": 0}}, "band_at_the_fermi_surface": {"slope_over_the_undoped_band's": 0.98, "with_only_the_seven_nearest_put_down_to_the_array": 0.97, "with_the_array's_own_slowing": 0.97, "weight_kept_percent": 97, "on_the_dopant_percent": 1.0, "mostly_in_its_shell": "d", "on_the_replaced_atom_when_undoped_percent": 1.6}, "scattering_potential_for_electrons_eV_ang3": 33.0, "dopant's_own_levels": [{"shell": "d", "lies": "in the conduction band", "mean_eV": 6.18, "range_eV": [6.06, 6.28], "filled_percent": 0, "on_the_dopant_percent": 62}], "energies_looked_at_eV": [-1.2, 7.1]}, "TASK, a meta-GGA made for band gaps": {"k_mesh": "3×3×3, through Γ", "spin": "It was run without spin.", "outcome": "Each dopant gives 1 free electron to the host's conduction band, or 1.3×10²¹ cm⁻³.", "undoped_gap_eV": 4.579, "gap_change_eV": 0.092, "conduction_edge": {"shift_eV": 0.027, "weight_kept_percent": 98, "on_the_dopant_percent": 0.6}, "valence_edge": {"shift_eV": -0.065, "weight_kept_percent": 96, "on_the_dopant_percent": 0.1}, "free_electrons": {"with_the_dopant": {"fermi_level_above_the_conduction_edge_eV": 1.176, "fermi_level_above_the_valence_edge_eV": 5.846, "optical_mass_in_electron_masses": 0.458, "unscreened_plasma_energy_eV": 1.98}, "undoped_in_a_uniform_background": {"gap_change_eV": -0.036, "fermi_level_above_the_conduction_edge_eV": 1.214, "optical_mass_in_electron_masses": 0.445, "unscreened_plasma_energy_eV": 2.0}, "undoped_with_rigid_bands": {"fermi_level_above_the_conduction_edge_eV": 1.208, "optical_mass_in_electron_masses": 0.446, "optical_mass_by_axis": {"across c": 0.438, "along c": 0.465}, "unscreened_plasma_energy_eV": 2.0, "states_at_the_fermi_level_per_eV_cm3": 2e+21}}, "band_at_the_fermi_surface": {"slope_over_the_undoped_band's": 0.98, "with_only_the_seven_nearest_put_down_to_the_array": 0.97, "with_the_array's_own_slowing": 0.96, "weight_kept_percent": 97, "on_the_dopant_percent": 1.1, "mostly_in_its_shell": "d", "on_the_replaced_atom_when_undoped_percent": 1.7}, "scattering_potential_for_electrons_eV_ang3": 38.0, "dopant's_own_levels": [{"shell": "d", "lies": "in the conduction band", "mean_eV": 7.04, "range_eV": [6.94, 7.16], "filled_percent": 0, "on_the_dopant_percent": 65}], "energies_looked_at_eV": [-1.2, 8.2]}, "LAK, a meta-GGA made for gaps and bonding": {"k_mesh": "3×3×3, through Γ", "spin": "It was run without spin.", "outcome": "Each dopant gives 1 free electron to the host's conduction band, or 1.3×10²¹ cm⁻³.", "undoped_gap_eV": 3.834, "gap_change_eV": 0.11, "conduction_edge": {"shift_eV": 0.048, "weight_kept_percent": 98, "on_the_dopant_percent": 0.6}, "valence_edge": {"shift_eV": -0.063, "weight_kept_percent": 96, "on_the_dopant_percent": 0.1}, "free_electrons": {"with_the_dopant": {"fermi_level_above_the_conduction_edge_eV": 1.223, "fermi_level_above_the_valence_edge_eV": 5.168, "optical_mass_in_electron_masses": 0.448, "unscreened_plasma_energy_eV": 2.0}, "undoped_in_a_uniform_background": {"gap_change_eV": -0.014, "fermi_level_above_the_conduction_edge_eV": 1.261, "optical_mass_in_electron_masses": 0.437, "unscreened_plasma_energy_eV": 2.02}, "undoped_with_rigid_bands": {"fermi_level_above_the_conduction_edge_eV": 1.258, "optical_mass_in_electron_masses": 0.438, "optical_mass_by_axis": {"across c": 0.43, "along c": 0.455}, "unscreened_plasma_energy_eV": 2.02, "states_at_the_fermi_level_per_eV_cm3": 2e+21}}, "band_at_the_fermi_surface": {"slope_over_the_undoped_band's": 0.98, "with_only_the_seven_nearest_put_down_to_the_array": 0.97, "with_the_array's_own_slowing": 0.97, "weight_kept_percent": 97, "on_the_dopant_percent": 1.0, "mostly_in_its_shell": "d", "on_the_replaced_atom_when_undoped_percent": 1.7}, "scattering_potential_for_electrons_eV_ang3": 33.0, "dopant's_own_levels": [{"shell": "d", "lies": "in the conduction band", "mean_eV": 6.42, "range_eV": [6.29, 6.5], "filled_percent": 0, "on_the_dopant_percent": 65}], "energies_looked_at_eV": [-1.2, 7.4]}, "agreement": "The methods agree on the number of free carriers. At the undoped lattice the gap narrows in HSE06, and widens in r²SCAN, TASK and LAK. Against the rigid bands', the optical mass changes by no more than 8% in HSE06, r²SCAN, TASK and LAK."}, "repeat_in_a_second_code": {"method": "This case was drawn to be run in PBEsol in both VASP and Quantum ESPRESSO 7.5 (PseudoDojo's norm-conserving potentials, at 90 Ry), on the same structure and k-points. That tests the programs and potentials, and not the functional or our unfolding, since both take VASP's weights. Nor are these strains predictions, as the atoms aren't at rest in PBEsol.", "gap_change_eV": {"VASP": 0.113, "Quantum ESPRESSO": 0.114, "difference_percent": 1}, "conduction_band's_slope_over_the_undoped_one's": {"VASP": 0.977, "Quantum ESPRESSO": 0.977, "difference_percent": 0}, "scattering_potential_for_electrons_eV_ang3": {"VASP": 31, "Quantum ESPRESSO": 31, "difference_percent": 0}, "linear_strain_over_the_dopants'_density_ang3": {"VASP": 4.12, "Quantum ESPRESSO": 4.13, "difference_percent": 0}}, "run_times": ["PBEsol bands of the doped cell in Quantum ESPRESSO (80 atoms): 1,162 s on 32 vCPUs (AMD EPYC).", "PBEsol bands of the undoped cell in Quantum ESPRESSO (80 atoms): 1,053 s on 32 vCPUs (AMD EPYC)."]}